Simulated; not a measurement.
{"formula": "RuBe2", "space_group": "P6_3/mmc", "property": "a calculation that gave no result", "of": {"calculation": "magnetocrystalline anisotropy", "settings": {"functional": "r2SCAN", "self-consistent": false}}, "method": {"name": "magnetocrystalline anisotropy, for the crystal as relaxed in r²SCAN", "program": "dft"}, "notes": ["The remaining notes are on the crystal's structure and ground state.", "A real form can lie above another if it is made at high pressure or temperature. DFT can also misrank two forms, as r²SCAN puts rutile above anatase, and hcp Co above bcc."], "caution": "The crystal's structure or ground state is in some doubt; see the notes after the results.", "structure": {"cell": {"a": 4.322, "c": 7.016}, "sites": [["Ru", "4f", "1/3", "2/3", 0.0617], ["Be", "2a", 0, 0, 0], ["Be", "6h", 0.8308, 0.6616, 0.25]], "relaxed_in": "r²SCAN", "starting_structure": "a calculated one from the Materials Project"}, "ground_state": {"method": "r²SCAN", "program": "dft", "energy_above_hull_meV_per_atom": 91, "magnetic_order": "ferromagnetic", "kind_of_order_is_decided_in_this_method": false}, "notes_on_the_results": {"notes": ["The anisotropy is not settled, since in r²SCAN the moments shrink to 0.11 μB or less, from 0.32 in the ground state.", "The remaining notes are on the crystal's structure and ground state.", "The crystal lies 91 meV per atom above another structure of this formula, one from our own calculations in space group P-62m.", "The magnetic order is undecided, since the lowest states are too close to rank with confidence. DFT often gives a metal weak moments that the real one lacks, so this one's may not be real.", "The ground state leaves out spin–orbit coupling, which is strong on Ru, and can change or remove the moments, and with them the order and any gap."]}, "run_times": {"this_calculation": ["r²SCAN single point with force-theorem magnetic anisotropy, 2 runs (12 atoms, 486 k-points, spin-polarised): 23 to 28 s each on 16 vCPUs (AMD EPYC)."]}}